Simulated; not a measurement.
{"formula": "Y2Si3O3N4", "space_group": "P-42_1m", "property": "phonon spectrum", "method": {"name": "harmonic phonons by finite displacements in r²SCAN", "program": "The DFT code for the forces and phonopy 4.13 for the interpolation, with our own scripts for the force constants and sums", "known_error": "In our tests of r²SCAN on insulators without moments, the highest optical frequency at Γ, without any longitudinal shift, was typically 1.3% from the measured one (91 crystals) and the entropy at 298 K 1.2% (62), with nine in ten within about 6 and 4%, but one soft polar mode was 30% too low."}, "notes": ["The force constants are from frozen waves at 6 distinct wavevectors, on a superlattice that is at least 9 Å across.", "The LO–TO splitting is from Born charges and ε∞ found by perturbation theory with r²SCAN.", "On a superlattice under 10 Å across the displacements may be off by 5% or more, since it has few of the long waves on which they rest.", "The sums over the modes are given whether or not the crystal survives to each temperature, and leave out anharmonicity and thermal expansion.", "An instability between the calculated wavevectors could be missed, as could a weak one to a uniform strain.", "The Debye temperature is that of a Debye spectrum with the same mean frequency, and can lie far from the usual one, which rests on the sound waves.", "The dispersion's lines are in the reciprocal axes of the conventional cell, and run from Γ up to the wave that doubles the primitive cell. A point with * is interpolated, which is least sure for the lowest branches, and can make a real mode imaginary. At ζ = 0 the longitudinal modes have their shift for that direction. On a superlattice under 10 Å across, a low mode with * can be off by half or more, as one was in our test of HfVGe.", "The remaining notes are on the crystal's structure and ground state.", "The gap in r²SCAN is typically 20 to 30% too narrow, by our tests."], "structure": {"cell": {"a": 7.591, "c": 4.903}, "sites": [["Y", "4e", 0.1702, 0.6702, 0.4965], ["Si", "2a", 0, 0, 0], ["Si", "4e", 0.3551, 0.8551, 0.0549], ["O", "2c", 0, 0.5, 0.8165], ["O", "4e", 0.3688, 0.8688, 0.7218], ["N", "8f", 0.0766, 0.1677, 0.7928]], "relaxed_in": "r²SCAN", "starting_structure": "a calculated one from the Materials Project"}, "values": {"has_imaginary_modes": false, "highest_frequency_cm-1": 1076, "optical_frequencies_at_gamma_cm-1": [95, 109, 109, 116, 135, 161, 161, 167, 167, 193, 217, 217, 221, 240, 245, 260, 262, 262, 275, 291, 291, 295, 308, 322, 325, 331, 331, 346, 354, 354, 374, 387, 412, 412, 453, 471, 471, 488, 495, 518, 528, 528, 555, 611, 611, 650, 674, 684, 719, 719, 735, 758, 766, 766, 771, 857, 857, 867, 886, 914, 914, 965, 965, 995, 1041, 1049, 1049, 1049, 1076], "frequencies_at_zone_boundary_cm-1": {"X": [76, 76, 94, 94, 115, 115, 127, 127, 162, 162, 173, 173, 204, 204, 212, 212, 251, 251, 257, 257, 285, 285, 293, 293, 299, 299, 309, 309, 340, 340, 356, 356, 363, 363, 391, 391, 411, 411, 478, 478, 508, 508, 521, 521, 584, 584, 602, 602, 662, 662, 708, 708, 739, 739, 756, 756, 762, 762, 856, 856, 877, 877, 922, 922, 978, 978, 1044, 1044, 1050, 1050, 1070, 1070], "A": [102, 102, 108, 108, 117, 117, 139, 139, 156, 156, 162, 162, 192, 192, 218, 218, 227, 227, 249, 249, 273, 273, 284, 284, 290, 290, 295, 295, 351, 351, 361, 361, 373, 373, 386, 386, 399, 399, 487, 487, 503, 503, 542, 542, 556, 556, 564, 564, 659, 659, 689, 689, 743, 743, 752, 752, 768, 768, 896, 896, 940, 940, 955, 955, 963, 963, 1023, 1023, 1030, 1030, 1045, 1045], "Z": [103, 111, 111, 121, 132, 139, 139, 140, 140, 156, 156, 167, 170, 170, 171, 171, 209, 236, 236, 236, 269, 282, 282, 284, 286, 305, 317, 327, 327, 342, 366, 366, 373, 384, 401, 403, 403, 434, 480, 480, 485, 495, 532, 532, 534, 556, 603, 603, 658, 659, 679, 702, 702, 737, 758, 758, 774, 775, 892, 892, 906, 921, 921, 964, 964, 1004, 1017, 1034, 1034, 1034, 1044, 1055], "M": [104, 104, 110, 110, 122, 122, 126, 126, 147, 147, 166, 166, 181, 181, 200, 200, 240, 240, 269, 269, 278, 278, 297, 297, 307, 307, 337, 337, 346, 346, 353, 353, 362, 362, 373, 373, 397, 397, 482, 482, 502, 502, 560, 560, 560, 560, 593, 593, 666, 666, 708, 708, 751, 751, 754, 754, 757, 757, 856, 856, 876, 876, 936, 936, 963, 963, 1043, 1043, 1051, 1051, 1070, 1070], "R": [104, 104, 117, 117, 123, 123, 137, 137, 153, 153, 164, 164, 188, 188, 198, 198, 226, 226, 249, 249, 265, 265, 280, 280, 299, 299, 324, 324, 338, 338, 350, 350, 357, 357, 393, 393, 426, 426, 473, 473, 496, 496, 533, 533, 567, 567, 580, 580, 659, 659, 701, 701, 723, 723, 744, 744, 779, 779, 888, 888, 925, 925, 955, 955, 994, 994, 1006, 1006, 1037, 1037, 1045, 1045]}, "dispersion_cm-1": {"(ζ, 0, 0)": {"ζ = 0": [0, 0, 0, 95, 109, 109, 116, 135, 161, 167, 167, 193, 203, 217, 218, 221, 240, 245, 260, 262, 275, 278, 291, 292, 295, 308, 322, 325, 331, 338, 346, 354, 355, 374, 387, 412, 413, 453, 471, 488, 495, 516, 518, 528, 555, 572, 611, 613, 650, 674, 684, 719, 720, 735, 758, 766, 771, 771, 857, 858, 867, 886, 914, 924, 965, 995, 1041, 1049, 1049, 1049, 1065, 1076], "ζ = 1/4*": [47, 56, 85, 96, 100, 107, 124, 129, 159, 164, 176, 189, 198, 202, 215, 225, 235, 254, 259, 266, 270, 280, 283, 294, 303, 305, 315, 332, 336, 338, 342, 357, 358, 374, 384, 392, 425, 432, 476, 482, 489, 513, 520, 537, 562, 582, 603, 611, 656, 668, 691, 719, 724, 741, 759, 761, 765, 768, 857, 857, 870, 883, 917, 924, 968, 990, 1042, 1047, 1049, 1050, 1067, 1074], "ζ = 1/2": [76, 76, 94, 94, 115, 115, 127, 127, 162, 162, 173, 173, 204, 204, 212, 212, 251, 251, 257, 257, 285, 285, 293, 293, 299, 299, 309, 309, 340, 340, 356, 356, 363, 363, 391, 391, 411, 411, 478, 478, 508, 508, 521, 521, 584, 584, 602, 602, 662, 662, 708, 708, 739, 739, 756, 756, 762, 762, 856, 856, 877, 877, 922, 922, 978, 978, 1044, 1044, 1050, 1050, 1070, 1070]}, "(ζ, ζ, 0)": {"ζ = 0": [0, 0, 0, 95, 109, 109, 116, 135, 161, 167, 167, 193, 203, 217, 218, 221, 240, 245, 260, 262, 275, 278, 291, 292, 295, 308, 322, 325, 331, 338, 346, 354, 355, 374, 387, 412, 413, 453, 471, 488, 495, 516, 518, 528, 555, 572, 611, 613, 650, 674, 684, 719, 720, 735, 758, 766, 771, 771, 857, 858, 867, 886, 914, 924, 965, 995, 1041, 1049, 1049, 1049, 1065, 1076], "ζ = 1/4*": [63, 69, 89, 102, 116, 117, 120, 129, 158, 159, 173, 181, 183, 200, 217, 233, 242, 250, 252, 265, 268, 276, 287, 293, 300, 304, 314, 327, 338, 342, 344, 350, 371, 374, 386, 410, 421, 425, 432, 474, 512, 515, 527, 556, 557, 576, 599, 604, 661, 666, 696, 717, 731, 745, 757, 758, 761, 766, 857, 857, 872, 881, 921, 929, 964, 984, 1042, 1046, 1049, 1050, 1068, 1073], "ζ = 1/2": [104, 104, 110, 110, 122, 122, 126, 126, 147, 147, 166, 166, 181, 181, 200, 200, 240, 240, 269, 269, 278, 278, 297, 297, 307, 307, 337, 337, 346, 346, 353, 353, 362, 362, 373, 373, 397, 397, 482, 482, 502, 502, 560, 560, 560, 560, 593, 593, 666, 666, 708, 708, 751, 751, 754, 754, 757, 757, 856, 856, 876, 876, 936, 936, 963, 963, 1043, 1043, 1051, 1051, 1070, 1070]}, "(0, 0, ζ)": {"ζ = 0": [0, 0, 0, 95, 109, 109, 116, 135, 161, 161, 167, 167, 193, 217, 217, 230, 240, 245, 260, 262, 262, 291, 291, 295, 308, 316, 322, 331, 331, 346, 354, 354, 357, 374, 390, 412, 412, 456, 471, 471, 488, 495, 518, 528, 528, 555, 611, 611, 650, 681, 684, 719, 719, 735, 758, 766, 766, 779, 857, 857, 867, 914, 914, 965, 965, 995, 1023, 1044, 1049, 1049, 1049, 1076], "ζ = 1/4*": [72, 72, 96, 115, 121, 121, 131, 136, 152, 152, 164, 164, 189, 201, 201, 204, 211, 222, 246, 246, 267, 284, 284, 296, 301, 314, 315, 329, 329, 348, 362, 362, 367, 380, 388, 407, 407, 449, 476, 476, 490, 492, 523, 530, 530, 558, 607, 607, 650, 672, 681, 710, 710, 736, 762, 762, 767, 776, 878, 878, 887, 916, 916, 965, 965, 999, 1021, 1038, 1042, 1042, 1047, 1066], "ζ = 1/2": [103, 111, 111, 121, 132, 139, 139, 140, 140, 156, 156, 167, 170, 170, 171, 171, 209, 236, 236, 236, 269, 282, 282, 284, 286, 305, 317, 327, 327, 342, 366, 366, 373, 384, 401, 403, 403, 434, 480, 480, 485, 495, 532, 532, 534, 556, 603, 603, 658, 659, 679, 702, 702, 737, 758, 758, 774, 775, 892, 892, 906, 921, 921, 964, 964, 1004, 1017, 1034, 1034, 1034, 1044, 1055]}}, "density_of_states": {"bin_width_cm-1": 100, "percent_of_modes": [3, 17, 15, 15, 7, 10, 5, 10, 4, 7, 8]}, "mean_frequency_cm-1": 495, "mean_frequency_by_element_cm-1": {"Y": 167, "Si": 561, "O": 487, "N": 614}, "debye_temperature_of_the_mean_frequency_K": 949, "widest_gap_cm-1": 77, "branch_groups": [{"branches": 48, "range_cm-1": [0, 613], "kinetic_energy_percent": {"O": 27, "N": 26, "Y": 25, "Si": 22}}, {"branches": 10, "range_cm-1": [650, 779], "kinetic_energy_percent": {"N": 46, "Si": 39, "O": 15}}, {"branches": 14, "range_cm-1": [856, 1076], "kinetic_energy_percent": {"N": 48, "Si": 27, "O": 25}}], "zero_point_energy_meV_per_atom": 92.0, "vibrational_free_energy_meV_per_atom": {"50 K": 92, "100 K": 91, "200 K": 85, "298 K": 72, "600 K": 4, "1000 K": -138}, "vibrational_entropy_J_per_K_mol_atoms": {"50 K": 0.7, "100 K": 3.2, "200 K": 9.2, "298 K": 14.8, "600 K": 28.1, "1000 K": 39.7}, "isochoric_heat_capacity_J_per_K_mol_atoms": {"50 K": 1.8, "100 K": 5.8, "200 K": 11.9, "298 K": 16.0, "600 K": 21.6, "1000 K": 23.6}, "isochoric_specific_heat_at_298_K_J_per_g_K": 0.524, "mean_on_site_force_constant_N_per_m": {"Y": 183, "Si": 645, "O": 288, "N": 387}, "rms_displacement_along_one_axis_at_298_K_Å": {"Y": 0.069, "Si": 0.056, "O": 0.076, "N": 0.077}, "rms_displacement_along_one_axis_at_0_K_Å": {"Y": 0.037, "Si": 0.039, "O": 0.054, "N": 0.054}, "rms_displacement_by_axis_at_298_K_Å": {"Y": {"c": 0.066, "perpendicular to c": 0.07}, "Si": {"c": 0.056, "perpendicular to c": 0.056}, "O": {"c": 0.062, "perpendicular to c": 0.082}, "N": {"c": 0.071, "perpendicular to c": 0.08}}}, "ground_state": {"method": "r²SCAN", "program": "dft", "energy_above_hull_meV_per_atom": 26, "magnetic_order": "none"}, "notes_on_the_results": {"notes": ["The optical frequencies at Γ are without the shift of the longitudinal modes, which takes none above the highest.", "The zone's boundary is listed only where a wave doubles the cell. The softest mode there has 53% of its kinetic energy on Y, 20% on N, 14% on Si and 12% on O. N moves furthest."]}, "run_times": {"this_property": ["r²SCAN single point (24 atoms, 64 k-points): 27 s on 4 vCPUs (AMD EPYC).", "r²SCAN single point, 92 runs: from 7 s (24 atoms, 64 k-points) to 24 s (48 atoms, 32 k-points) on 16 vCPUs (AMD EPYC), summing to 26 min.", "r²SCAN DFPT permittivity and Born charges with their ground state (24 atoms, 45 k-points, further k-points of its own for the field's response): 13 s on 16 vCPUs (AMD EPYC).", "phonopy, phonon spectrum and thermal properties from given force constants (24 atoms): 4 s on 4 vCPUs (AMD EPYC).", "phonopy, phonon density of states from given force constants (24 atoms): 2 s on 4 vCPUs (AMD EPYC).", "phonopy, phonon dispersion from given force constants (24 atoms): 2 s on 4 vCPUs (AMD EPYC).", "Together these used 7.0 vCPU-hours."]}}